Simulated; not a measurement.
{"property": "migration barrier of a dopant or an impurity", "host": "HfZrO4", "host_structure": "ordered ferroelectric", "guest": "F", "defect": "interstitial F", "charge": -1, "unpaired_electrons": 0, "choice_of_charge": "A rough first look in r²SCAN tried the charges +1 and −1. This one was taken as the lowest of those over part of the gap. It needn't be the stable one at a given Fermi level.", "definition": "The highest point of the lowest path that was found on which the guest can travel without end in at least one direction, counted from the defect's lowest form (a form is a relaxed local minimum), at a fixed charge and spin. As for diffusion in equilibrium, the path needn't pass through that form, though a guest that starts there has to get out of it first. The guest may take a host atom's site while that atom stays beside it (within 3.3 Å for the lowest form, unless the path has a lower one, and about 4.7 Å on the way, or 0.3 Å more in the larger cell). It leaves out the energy to form the defect, and any trapping at others.", "method": "Plane-wave PAW DFT in our DFT code, on the host's r²SCAN lattice, with the supercell fixed and all atoms free. Forms were relaxed from many starts and joined by climbing-image elastic bands, in r²SCAN at 420 eV, in 96 sites with one mean-value k-point. The search then went on from its low forms and hops in 240 sites with the Γ point. In all it took 184 relaxations and 142 bands in r²SCAN. r²SCAN's barrier is from single points on the deciding structures, at 520 eV with one mean-value k-point. HSE06's adds to each of those the change from r²SCAN to HSE06 in the 96-site cell, where both relaxed the forms and the bands. HSE06 had no search of its own. The barrier has no spin polarisation. Single points at 420 eV, with the searches' k-points, then tested the lowest form and the highest saddle against r²SCAN's triplet and, if that lay under 2.5 eV above, against a start with opposite spins. Warnings about magnetism can come from those. A charged cell has a uniform background, and no correction, which would nearly cancel in a barrier. There is no zero-point, thermal, spin–orbit or added dispersion term.", "known_errors": "Against measured barriers of interstitials, r²SCAN missed 13 in covalent semiconductors, mostly silicon, by 0.11 eV on average (at worst 0.75 too low); 5 of H, Li and He in TiO₂, SnO₂ and In₂O₃ by 0.42 eV on average (at worst 1.15 too low); and 10 loosely measured ones, most in nitrides, by 0.43 eV on average (at worst 1.15 too low). HSE06 did about as well. None was of a halogen or in HfO₂, ZrO₂ or Al₂O₃, and a measured barrier can include trapping or be along a harder direction. The search can miss a lower form or path. A second one, with other random starts and twice the effort, moved 3 of 97 barriers by over 0.1 eV. VASP, on the same structures, came within 0.02 eV of 18 r²SCAN barriers of closed-shell defects in hosts with a gap, on average, and 0.11 at worst.", "migration_barrier_eV": {"r2SCAN": 0.81, "HSE06": 0.83}, "r2SCAN_barrier_is_for_travel": "along [0 0 1]", "directions": {"about": "These are r²SCAN's as relaxed, and those by extent count from form A. Directions and planes are in the conventional cell, and stand for their equivalents, which together may span more dimensions than one path does. All but the lowest had a lighter search, and so are upper bounds.", "r2SCAN_barriers_by_extent_of_travel_eV": {"along [0 0 1]": 0.81, "within the (0 1 0) plane": 1.32, "in all three dimensions": 2.48}}, "path": {"about": "Structures and energies here are r²SCAN's as relaxed, before the final single points, and energies count from form A. A letter stands for all of a form's copies by symmetry, and a hop may be taken either way. Up to five of the lowest forms are listed, with those on the path. Other atoms than those named may lie well off their sites.", "forms": {"A": {"r2SCAN_energy_eV": 0.0, "is": "F between the sites. Nearest to the guest are 1 Hf at 2.16 Å, 7 O at 2.23 to 2.64 Å and 2 Zr at 2.29 Å."}, "B": {"r2SCAN_energy_eV": 0.0, "is": "F between the sites. Nearest to the guest are 1 Hf at 2.13 Å, 1 Zr at 2.17 Å, 4 O at 2.31 to 2.41 Å and 1 Zr at 2.37 Å."}, "C": {"r2SCAN_energy_eV": 0.03, "is": "F between the sites. Nearest to the guest are 1 Zr at 2.16 Å, 5 O at 2.22 to 2.42 Å, 2 Hf at 2.26 to 2.29 Å and 3 O at 2.62 to 2.69 Å."}, "D": {"r2SCAN_energy_eV": 0.04, "is": "F between the sites, with a displaced O atom 2.3 Å from it. Nearest to the guest are 1 Hf at 2.13 Å, 1 Zr at 2.14 Å, 4 O at 2.31 to 2.41 Å and 1 Hf at 2.44 Å."}, "E": {"r2SCAN_energy_eV": 0.37, "is": "F 0.9 Å from a site of O, with a displaced O atom 2.4 Å from it. Nearest to the guest are 2 Zr at 2.15 to 2.16 Å, 5 O at 2.42 to 2.59 Å and 1 Hf at 2.56 Å."}}, "hops": [{"hop": 1, "between": ["C", "D"], "largest_moves": "F by 2.3 Å and O by 1.1 Å", "r2SCAN_energies_along_it_eV": [0.03, 0.19, 0.57, 0.81, 0.63, 0.23, 0.04], "is_the_highest": true}, {"hop": 2, "between": ["C", "D"], "largest_moves": "F by 1.2 Å and O by 1.0 Å", "r2SCAN_energies_along_it_eV": [0.03, 0.2, 0.26, 0.15, 0.04]}], "a_sequence_of_hops_that_repeats": [1, 2], "at_the_highest_saddle": "Nearest to the guest are 2 Hf at 2.08 to 2.20 Å, 5 O at 2.28 to 2.59 Å and 1 Zr at 2.30 Å.", "r2SCAN_top_of_the_lowest_path_found_that_passes_through_A_as_relaxed_eV": 0.86}, "r2SCAN_as_relaxed_by_sites_in_the_supercell_eV": {"96": 0.89, "240": 0.81, "96, for the larger cell's form and saddle": 0.89}, "structures": {"about": "The cells are the host's r²SCAN ones. The atoms are those within 4.5 Å of the guest, in Å from it, as r²SCAN relaxed them. The saddle needn't lie beside the lowest form.", "space_group": "Pc (7)", "conventional_cell_ang": [[5.079, 0.0, 0.0], [0.0, 5.051, 0.0], [-0.016, 0.0, 5.266]], "supercell_ang": [[10.173, -10.103, -5.266], [-10.173, -10.103, 5.266], [-5.046, -10.103, -10.531]], "lowest_form": ["F 0.00 0.00 0.00", "Hf 2.12 -0.38 -0.03", "O -1.76 1.12 0.79", "Zr -0.35 -0.36 2.24", "Zr -0.39 2.24 -0.32", "O 1.63 1.43 -0.90", "O 0.92 -1.89 1.09", "O 0.90 -1.43 -1.69", "O 1.52 0.60 1.79", "O -1.72 -1.33 -1.41", "O -1.69 -1.63 1.20", "O -1.12 1.30 -2.09", "Zr -0.39 -2.69 -0.38", "Zr -0.40 -0.39 -3.00", "Hf -3.04 -0.35 0.00", "O 0.86 3.28 1.04", "O -1.03 1.31 3.16", "O 1.43 0.64 -3.54", "O 3.40 -1.35 -1.42", "O 0.84 -1.34 3.66", "O 3.40 -1.74 1.21", "O 3.98 0.61 0.46", "O -1.67 3.51 1.29", "Hf 2.14 2.34 2.62", "O -3.79 1.26 -1.01", "O 0.87 3.70 -1.61", "O 1.43 -3.76 -0.93", "Hf 2.16 2.34 -2.67", "O -1.67 3.64 -1.36", "O -3.92 0.64 1.71", "Hf 2.13 -2.74 2.61", "Hf -2.83 2.21 2.45", "O -1.70 -1.35 3.84", "Hf 2.17 -2.76 -2.68", "O -1.13 -3.70 -2.15"], "highest_saddle": ["F 0.00 0.00 0.00", "Hf -0.92 1.25 -1.38", "Hf -0.84 -1.57 1.29", "O -2.22 -0.32 0.39", "Zr 1.78 1.07 0.97", "O 2.04 0.39 -1.00", "O 1.17 -0.66 1.89", "O 0.41 2.46 -0.10", "O 0.48 -2.55 -0.06", "O -1.49 -0.52 -2.16", "Zr 1.85 -1.55 -1.63", "O -2.15 2.40 -0.23", "O 0.39 2.07 2.58", "O -2.05 -2.72 -0.26", "O 0.39 2.09 -2.69", "O -1.51 -0.56 3.03", "O 1.03 -0.58 -3.35", "Hf -0.85 3.42 1.36", "O -2.14 2.06 2.37", "Zr -3.52 1.08 1.02", "Zr -3.28 -1.47 -1.45", "O 3.84 0.22 0.67", "O 0.40 -2.96 2.58", "O 3.03 -2.54 -0.18", "O 2.99 2.60 -0.15", "O 0.46 -2.95 -2.68", "Zr 1.71 3.45 -1.60", "O -2.15 2.12 -2.88", "Hf -0.86 1.11 3.98", "Hf -0.79 -3.96 -1.31", "Hf -0.81 -1.59 -3.89", "O -2.12 -2.93 2.38", "Zr 1.70 -1.59 3.67", "O 2.94 2.08 2.44", "O -4.31 0.15 -0.78", "Zr 1.70 -3.93 1.03", "Hf 4.15 1.05 -1.23", "O 3.86 -0.74 -2.16"]}, "warnings_in_any_run_including_those_set_aside": {"cutoff_below_recommended": "The cutoff of 420 eV is below the recommended 500 eV.", "changed_orbitals": "An atom's p, d or f electrons moved to other orbitals or atoms between two SCF runs.", "neb_end_point": "The last end point is at least 0.728 eV higher than another geometry on the same side of the energy maximum, so the barrier from this end point is underestimated.", "lost_moment": "An atom or the cell lost its initial magnetic moment."}, "run_times": ["a first look at one charge, with several r²SCAN relaxations side by side, in our DFT code (97 atoms): 337 s on 16 vCPUs (AMD EPYC).", "a stretch of the search, which is many r²SCAN relaxations and elastic bands, in our DFT code, 6 runs (97 to 241 atoms): 292 to 6,541 s each on 16 vCPUs (AMD EPYC).", "r²SCAN single point, in our DFT code, 2 runs (97 atoms): 30 to 33 s each on 16 vCPUs (AMD EPYC).", "r²SCAN single point, at the higher cutoff and on the finer mesh, in our DFT code, 4 runs (241 atoms): 91 to 105 s each on 16 vCPUs (AMD EPYC).", "relaxations in r²SCAN and then in HSE06, in our DFT code, 2 runs (97 atoms): 102 to 112 s each on 16 vCPUs (AMD EPYC).", "elastic bands in r²SCAN and then in HSE06, with their ends' relaxations, in our DFT code, 2 runs (97 atoms): 471 to 530 s each on 16 vCPUs (AMD EPYC).", "HSE06 single point, in our DFT code (97 atoms): 82 s on 16 vCPUs (AMD EPYC).", "r²SCAN single points that test a closed shell against spin-polarised states, in our DFT code, 3 runs (97 to 241 atoms): 50 to 262 s each on 16 vCPUs (AMD EPYC, Intel Xeon)."]}